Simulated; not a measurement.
{"formula": "Ag2SiS3", "space_group": "P2_1/c", "property": "refractive index and optical absorption", "method": {"name": "r²SCAN by independent particles, moved to HSE06's gap, without excitons, local fields, phonons or spin–orbit coupling", "program": "dft", "known_error": "In our tests on 54 crystals with direct gaps over 1.2 eV, it missed the refractive index measured below the gap by 3% on average, while Abbe numbers were about a quarter too high, and absorption near the edge was often only half the measured."}, "notes": ["The onsets share the error of HSE06's gap. In our tests on 80 compounds of Cu or Ag, HSE06 missed the measured gap by 0.35 eV on average, and was usually too narrow.", "The remaining notes are on the crystal's structure and ground state.", "r²SCAN puts Cu's and Ag's filled d levels too high, so such a compound's gap is typically 0.6 to 1.1 eV too narrow, and can close."], "caution": "The crystal's structure or ground state is in some doubt; see the notes after the results.", "structure": {"cell": {"a": 6.642, "b": 6.657, "c": 13.241, "beta": 118.19}, "sites": [["Ag", "4e", 0.0089, 0.1092, 0.3931], ["Ag", "4e", 0.2559, 0.5299, 0.7522], ["Si", "4e", 0.3447, 0.6547, 0.4995], ["S", "4e", 0.0589, 0.7499, 0.3485], ["S", "4e", 0.3478, 0.1705, 0.0199], ["S", "4e", 0.391, 0.7035, 0.1501]], "relaxed_in": "r²SCAN", "starting_structure": "a calculated one from the Materials Project"}, "values": {"refractive_index_at_long_wavelengths": 2.38, "electronic_permittivity": 5.68, "refractive_index_at_589_nm": 2.51, "refractive_index_at_589_nm_by_polarisation": {"at 4° from c": 2.48, "along b": 2.53, "nearly perpendicular to the bc plane": 2.54}, "birefringence_at_long_wavelengths": 0.053, "birefringence_at_589_nm": 0.06, "abbe_number": null, "onset_of_direct_absorption_at_1_per_μm_eV": 2.9, "onset_above_band_gap_eV": 0.38, "onset_of_direct_absorption_at_10_per_μm_eV": 3.81, "direct_absorption_at_589_nm_per_μm": 0, "efficiency_of_an_ideal_solar_cell_0.5_μm_thick_by_direct_absorption_percent": 5.0}, "ground_state": {"method": "r²SCAN", "program": "dft", "energy_above_hull_meV_per_atom": 3, "magnetic_order": "none"}, "notes_on_the_results": {"notes": ["Every transition is moved up by 0.68 eV, which makes the least direct gap 2.72 eV, as in HSE06. The band gap in HSE06 is 2.52 eV, and without phonons nothing is absorbed between the two.", "The transition across r²SCAN's least direct gap, at Γ, is forbidden or nearly so: its Kane energy 2|p|²/m is under 0.01 eV. The first transition at that point whose mean Kane energy is 1 eV or more lies 0.16 eV higher.", "Some polarisation reaches 1 per μm at 2.88 eV, and at 3.10 eV all of them do, a spread of 0.22 eV.", "Up to 10 eV, the mean ε₂, smoothed, has a peak of 7.3 at 7.3 eV.", "The mean index rises by 0.1182 from 656 to 486 nm, for an Abbe number of 12.8, which doesn't count, since the crystal absorbs at or near those wavelengths.", "Sunlight (AM1.5G) offers 5.9 mA/cm² above the band gap of 2.52 eV, of which a film 500 nm thick on a mirror, with no reflection at its front, absorbs 2.5. With only the radiative loss of a perfect absorber with that gap, a film's efficiency would be 5.0%.", "The remaining notes are on the crystal's structure and ground state.", "Learned potentials relaxed some other structures of this formula and put them higher, and DFT didn't calculate them, so one may still be lower."]}, "run_times": {"this_property": ["HSE06 single point with band energies (24 atoms, 18 k-points, bands at 1 k-point): 2.2 min on 16 vCPUs (AMD EPYC).", "r²SCAN single point with independent-particle optics, 2 runs (24 atoms, 36 k-points): 21 s (1 k-point for the optics, 40 empty bands) and 7.4 min (98 empty bands) on 4 vCPUs (AMD EPYC).", "Together these used 66 vCPU-minutes."]}}